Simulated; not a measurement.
{"material": "amorphous SiO₂/largely crystalline HfO₂ with an oxide layer of 75% Po and 25% Dy", "family": "dipole layers between amorphous silica and largely crystalline hafnia", "design": {"dopant": "Dy", "codopant": "Po", "share": 75}, "added_cations_1e14_per_cm2": {"Dy": 1.81, "Po": 5.44}, "method": "Learned potentials made this structure. NEP89 quenched the two films, and PET-MAD relaxed them, and then, with every mass set to 25 u, melted the middle of the stack at 5000 K, held it at 3200 K for 4.5 ps, cooled it to 1400 K in 9 ps and then to 100 K, and relaxed it. r²SCAN in our DFT code at 500 eV (PAW, Γ point, dipole correction) then relaxed it for up to 12 steps, towards 0.12 eV/Å. Atoms tagged 0 stayed where the potentials put them, and those tagged 2 moved as one body. The undoped stacks' and crystalline oxides' values were calculated beforehand in our DFT code, with the same PAW files. A threshold shift is the vacuum step of a blank, which is the same stack with a layer of HfO₂, less this stack's. The learned potential is poor for open 4f shells, so it melted Y in place of Dy, and only the DFT relaxation tells the two apart. There Dy is trivalent, with its 4f electrons held in the core, so their levels are left out of the gap.", "check_against_measurements": "This method missed its check: for six elements, differences between mean shifts were 0.32 V off, where 0.25 was allowed and predicting no change gives 0.44. That supports a large change's direction, and not its size. The other quantities are unchecked. Measured with Dy alone, in other stacks: about −0.25 V from a 1 nm cap, of which an unknown share reached the interface (Van Elshocht et al., Journal of Vacuum Science and Technology B 27, 209, 2009). No measured shift was compared for Po.", "limits": "There is no silicon channel, gate metal or fixed charge, and the layer was put at the interface by hand. The potentials have no explicit long-range electrostatics. PET-MAD's energies favour large dipoles more than r²SCAN's do, so it probably exaggerates differences between layers. The slab's free faces can set its gap. The melt's height is fixed by an assumed volume for each oxide, which the added thickness mostly repeats.", "note": "This is one small glass. Its step scatters from glass to glass by 0.6 to 1.2 V, depending on the layer, so only the mean of many is a prediction. A state's shares are as our DFT code divides it among the atoms, and another division would give other shares.", "caution": "Some of these results are doubtful; see the notes after them.", "zero_of_the_shifts": "The blank only adds HfO₂ to HfO₂, which should shift nothing, yet its vacuum step lies 0.26 ± 0.05 V from that of the stack with no layer, for an unknown cause. So the zero of these shifts is unsure by about that much, and those from the blank were mostly more negative than the measured ones.", "threshold_shift_of_all_cells_V": {"mean": -0.756, "standard_error": 0.068, "cells": 127, "mean_from_the_stack_with_no_layer": -0.495}, "r2SCAN": {"vacuum_step_hafnia_less_silica_eV": -0.338, "slab_gap_eV": 2.302, "highest_filled_state_shares": {"Si": 0.0, "O": 0.95, "Hf": 0.05, "Po": 0.0, "Dy": 0.0}, "lowest_empty_state_shares": {"Si": 0.03, "O": 0.47, "Hf": 0.0, "Po": 0.5, "Dy": 0.0}, "threshold_shift_V": -1.268, "largest_force_left_eV_per_angstrom": 0.091, "dopants": {"Dy": {"effective_coordination_number": 5.3, "oxygen_bond_angstrom": 2.272, "share_of_its_oxygens_on_Si": 0.27, "share_of_its_oxygens_on_Hf": 0.91}, "Po": {"effective_coordination_number": 3.64, "oxygen_bond_angstrom": 2.08, "share_of_its_oxygens_on_Si": 0.37, "share_of_its_oxygens_on_Hf": 0.47}}, "Si_O_Si_bridges": 41, "oxygens_on_one_Si": 14, "O_O_bonds": 0}, "structure_from_the_learned_potentials": {"cell_angstrom": [10.5, 10.5, 30.0], "elements": "Si Si O O Si O O Si O Si Si Si O O O O Si Si O O O O Si O O O O O Si O Si O O O O O Si O Si O Si O O O O O O O O O Si O Si Si Si Si O Si O O O O O Si Si O O O O O O Si O Hf O Hf O O O O O O O O O Hf O Hf Hf O O O O O O Hf Hf O Hf Hf O O O O O O Hf Hf O Hf Hf Hf O O Hf O Hf O O Hf O Hf O O Hf Hf O Hf O O O O O O Hf O O O O Hf O Hf O O O O O O O Po Dy Dy O Po Po O O O O Po O O Po Po O O O", "tags": "01100001000110100010110101011010010101101011100000010111000111101101010122212111112121121221121211112112222111212221222222221211222111221122111111111111111111111111111", "positions_angstrom": [[4.136, 7.156, 6.568], [9.937, 8.272, 16.234], [7.594, 2.44, 11.041], [8.192, 3.64, 8.886], [0.783, 10.255, 6.22], [3.46, 0.611, 9.252], [5.888, 6.121, 8.787], [2.782, 6.526, 11.007], [10.328, 5.417, 8.165], [1.398, 2.364, 6.714], [1.23, 7.497, 6.139], [2.515, 3.246, 18.642], [7.882, 9.316, 10.866], [1.045, 3.868, 6.29], [3.271, 0.75, 11.942], [9.166, 0.664, 9.085], [3.33, 0.616, 7.645], [4.938, 7.411, 9.183], [3.425, 5.05, 11.003], [4.761, 0.127, 7.105], [4.849, 3.403, 16.656], [10.024, 1.683, 15.986], [5.347, 4.935, 7.764], [5.065, 3.008, 10.89], [4.253, 4.158, 8.674], [7.304, 3.34, 19.786], [7.31, 9.97, 7.321], [1.481, 6.556, 10.021], [8.887, 8.094, 11.146], [4.71, 5.647, 6.449], [8.729, 3.383, 10.372], [0.608, 2.029, 8.094], [0.932, 1.259, 5.584], [1.104, 0.561, 10.319], [3.703, 7.352, 8.127], [2.574, 2.736, 10.281], [5.804, 9.42, 7.389], [6.628, 4.464, 12.453], [8.006, 5.432, 12.336], [8.168, 1.87, 6.94], [0.03, 1.431, 9.478], [9.794, 10.191, 6.816], [0.568, 8.401, 17.466], [6.131, 1.771, 13.009], [0.087, 5.076, 18.349], [0.265, 6.257, 5.696], [1.03, 7.616, 7.768], [5.348, 8.243, 6.321], [2.071, 10.156, 7.238], [5.714, 8.797, 8.893], [7.937, 3.423, 7.313], [10.148, 2.653, 10.446], [8.584, 0.428, 7.563], [2.618, 1.135, 10.524], [3.82, 3.76, 10.182], [3.24, 10.405, 13.386], [6.418, 3.913, 7.136], [10.377, 4.962, 6.603], [2.784, 7.264, 5.711], [7.904, 6.955, 11.844], [10.118, 8.447, 12.166], [8.926, 4.732, 11.219], [9.13, 6.927, 16.484], [0.256, 6.779, 8.934], [6.308, 2.933, 11.889], [8.979, 2.667, 13.763], [2.973, 2.084, 7.015], [9.542, 7.505, 9.743], [0.846, 8.879, 5.369], [2.385, 6.898, 12.51], [8.918, 4.305, 6.358], [0.305, 9.191, 13.437], [3.457, 0.302, 24.567], [10.076, 7.3, 23.104], [5.943, 2.05, 22.804], [8.618, 2.054, 20.443], [5.94, 5.549, 22.811], [1.674, 2.684, 17.42], [2.216, 10.336, 19.878], [4.63, 9.951, 18.256], [5.748, 5.327, 18.17], [3.185, 4.727, 18.498], [0.691, 9.048, 22.811], [1.459, 6.03, 20.224], [0.689, 5.551, 22.817], [9.882, 5.6, 20.319], [6.722, 8.062, 17.244], [2.164, 2.051, 24.196], [7.54, 6.223, 17.579], [8.705, 3.799, 24.572], [8.666, 2.055, 22.608], [6.294, 5.751, 15.643], [9.835, 0.199, 20.912], [3.419, 2.057, 22.612], [6.316, 8.745, 19.838], [10.076, 3.8, 23.1], [5.631, 3.402, 18.827], [1.206, 4.2, 12.913], [3.034, 1.445, 20.632], [8.207, 9.067, 20.586], [5.941, 9.049, 22.808], [8.972, 9.599, 16.179], [9.817, 3.741, 21.031], [3.417, 9.048, 22.615], [3.454, 3.799, 24.57], [8.663, 5.549, 22.615], [2.162, 5.549, 24.2], [4.227, 8.994, 19.958], [0.189, 8.242, 14.765], [1.518, 6.684, 18.162], [2.162, 9.048, 24.199], [10.216, 3.345, 17.273], [8.705, 0.302, 24.562], [8.704, 7.3, 24.574], [7.412, 9.048, 24.196], [8.266, 6.17, 19.339], [10.08, 0.3, 23.095], [6.264, 3.798, 24.621], [3.414, 5.549, 22.614], [7.413, 2.051, 24.192], [3.454, 7.299, 24.568], [4.829, 0.3, 23.097], [6.266, 0.302, 24.621], [1.014, 3.798, 24.627], [3.461, 5.707, 20.454], [7.411, 5.548, 24.198], [7.378, 0.473, 20.161], [6.677, 10.1, 18.24], [1.016, 0.301, 24.622], [1.014, 7.302, 24.631], [6.263, 7.3, 24.624], [3.258, 0.773, 14.73], [4.62, 0.29, 21.0], [8.772, 9.353, 18.736], [4.826, 3.799, 23.096], [8.666, 9.046, 22.613], [4.594, 3.96, 20.721], [2.258, 6.009, 16.537], [0.692, 2.052, 22.808], [4.826, 7.298, 23.098], [1.852, 3.019, 20.089], [4.243, 5.38, 16.486], [3.798, 2.154, 18.799], [4.124, 7.441, 10.584], [1.86, 9.548, 13.222], [3.566, 4.9, 14.599], [10.038, 0.123, 13.712], [6.295, 1.579, 17.895], [4.65, 9.506, 13.293], [6.28, 10.245, 12.02], [4.386, 1.2, 16.638], [0.18, 10.416, 18.861], [8.307, 4.252, 16.763], [0.532, 2.588, 14.061], [1.782, 5.739, 14.17], [4.29, 7.476, 15.968], [9.723, 1.944, 18.714], [0.464, 4.073, 15.44], [8.469, 5.419, 13.895], [8.443, 0.671, 14.925], [4.601, 7.22, 21.036], [7.432, 9.697, 13.526], [7.31, 4.084, 14.977], [5.97, 8.289, 15.318], [6.061, 10.256, 16.044], [9.74, 7.519, 21.004], [3.19, 7.425, 18.993]]}, "structure_after_r2SCAN": {"cell_angstrom": [10.5, 10.5, 30.0], "elements": "Si Si O O Si O O Si O Si Si Si O O O O Si Si O O O O Si O O O O O Si O Si O O O O O Si O Si O Si O O O O O O O O O Si O Si Si Si Si O Si O O O O O Si Si O O O O O O Si O Hf O Hf O O O O O O O O O Hf O Hf Hf O O O O O O Hf Hf O Hf Hf O O O O O O Hf Hf O Hf Hf Hf O O Hf O Hf O O Hf O Hf O O Hf Hf O Hf O O O O O O Hf O O O O Hf O Hf O O O O O O O Po Dy Dy O Po Po O O O O Po O O Po Po O O O", "tags": "01100001000110100010110101011010010101101011100000010111000111101101010122212111112121121221121211112112222111212221222222221211222111221122111111111111111111111111111", "positions_angstrom": [[4.136, 7.156, 6.568], [9.785, 8.373, 16.165], [7.54, 2.426, 10.997], [8.192, 3.64, 8.886], [0.783, 10.255, 6.22], [3.46, 0.611, 9.252], [5.888, 6.121, 8.787], [2.776, 6.534, 11.008], [10.328, 5.417, 8.165], [1.398, 2.364, 6.714], [1.23, 7.497, 6.139], [2.362, 3.335, 18.497], [7.781, 9.299, 10.818], [1.045, 3.868, 6.29], [3.231, 0.793, 11.909], [9.166, 0.664, 9.085], [3.33, 0.616, 7.645], [4.938, 7.411, 9.183], [3.412, 5.049, 11.009], [4.761, 0.127, 7.105], [4.776, 3.533, 16.479], [9.819, 1.782, 15.914], [5.347, 4.935, 7.764], [5.002, 2.95, 10.846], [4.253, 4.158, 8.674], [7.115, 3.408, 19.703], [7.31, 9.97, 7.321], [1.477, 6.555, 10.016], [8.809, 8.091, 11.099], [4.71, 5.647, 6.449], [8.698, 3.375, 10.381], [0.608, 2.029, 8.094], [0.932, 1.259, 5.584], [1.085, 0.561, 10.304], [3.703, 7.352, 8.127], [2.522, 2.756, 10.233], [5.804, 9.42, 7.389], [6.518, 4.47, 12.364], [7.904, 5.427, 12.326], [8.168, 1.87, 6.94], [0.016, 1.444, 9.476], [9.794, 10.191, 6.816], [0.418, 8.535, 17.38], [6.078, 1.764, 12.953], [-0.093, 5.164, 18.258], [0.265, 6.257, 5.696], [1.03, 7.616, 7.768], [5.348, 8.243, 6.321], [2.071, 10.156, 7.238], [5.714, 8.797, 8.893], [7.937, 3.423, 7.313], [10.121, 2.652, 10.46], [8.584, 0.428, 7.563], [2.588, 1.158, 10.491], [3.783, 3.764, 10.168], [3.16, 10.418, 13.324], [6.418, 3.913, 7.136], [10.377, 4.962, 6.603], [2.784, 7.264, 5.711], [7.835, 6.945, 11.796], [10.032, 8.464, 12.121], [8.862, 4.716, 11.244], [8.987, 7.02, 16.408], [0.256, 6.779, 8.934], [6.252, 2.927, 11.839], [8.854, 2.709, 13.647], [2.973, 2.084, 7.015], [9.52, 7.498, 9.719], [0.846, 8.879, 5.369], [2.375, 6.936, 12.497], [8.918, 4.305, 6.358], [0.206, 9.253, 13.372], [3.226, 0.346, 24.468], [9.846, 7.343, 23.004], [5.712, 2.094, 22.704], [8.421, 2.121, 20.365], [5.71, 5.593, 22.711], [1.493, 2.797, 17.281], [2.01, 10.489, 19.764], [4.505, 10.065, 18.167], [5.585, 5.435, 18.071], [3.033, 4.817, 18.345], [0.461, 9.092, 22.712], [1.293, 6.111, 20.115], [0.458, 5.594, 22.717], [9.732, 5.654, 20.251], [6.568, 8.147, 17.163], [1.933, 2.094, 24.096], [7.396, 6.329, 17.528], [8.474, 3.842, 24.473], [8.435, 2.099, 22.508], [6.122, 5.844, 15.541], [9.62, 0.242, 20.801], [3.188, 2.101, 22.512], [6.163, 8.806, 19.747], [9.846, 3.843, 23.001], [5.481, 3.501, 18.71], [1.002, 4.33, 12.844], [2.893, 1.553, 20.509], [8.069, 9.094, 20.482], [5.711, 9.092, 22.709], [8.813, 9.682, 16.057], [9.631, 3.789, 20.92], [3.186, 9.091, 22.515], [3.224, 3.843, 24.47], [8.432, 5.592, 22.516], [1.932, 5.592, 24.101], [4.104, 9.051, 19.862], [0.08, 8.326, 14.712], [1.336, 6.806, 18.077], [1.932, 9.092, 24.099], [10.027, 3.441, 17.225], [8.475, 0.346, 24.463], [8.473, 7.343, 24.474], [7.181, 9.092, 24.097], [8.103, 6.232, 19.272], [9.849, 0.344, 22.996], [6.033, 3.842, 24.522], [3.183, 5.592, 22.514], [7.183, 2.094, 24.093], [3.223, 7.342, 24.469], [4.599, 0.344, 22.998], [6.036, 0.345, 24.522], [0.783, 3.842, 24.528], [3.276, 5.756, 20.364], [7.181, 5.592, 24.099], [7.201, 0.543, 19.993], [6.546, 10.203, 18.163], [0.786, 0.344, 24.522], [0.783, 7.345, 24.532], [6.033, 7.344, 24.525], [3.177, 0.792, 14.654], [4.433, 0.349, 20.883], [8.623, 9.389, 18.625], [4.595, 3.843, 22.997], [8.435, 9.089, 22.514], [4.392, 3.997, 20.585], [2.064, 6.154, 16.426], [0.461, 2.095, 22.709], [4.596, 7.341, 22.998], [1.706, 3.128, 19.945], [4.067, 5.518, 16.405], [3.651, 2.256, 18.627], [4.126, 7.439, 10.583], [1.771, 9.579, 13.145], [3.375, 4.966, 14.537], [9.95, 0.188, 13.609], [6.184, 1.692, 17.72], [4.56, 9.517, 13.202], [6.195, 10.246, 11.963], [4.291, 1.282, 16.541], [-0.001, 10.524, 18.782], [8.093, 4.325, 16.719], [0.365, 2.747, 14.002], [1.619, 5.841, 14.124], [4.143, 7.582, 15.855], [9.549, 2.034, 18.632], [0.244, 4.205, 15.375], [8.282, 5.425, 13.899], [8.356, 0.757, 14.798], [4.407, 7.264, 20.923], [7.331, 9.718, 13.449], [7.05, 4.156, 14.995], [5.843, 8.381, 15.247], [5.918, 10.335, 15.912], [9.562, 7.575, 20.899], [3.012, 7.522, 18.862]]}, "notes_on_the_results": {"known_limit": "Where our DFT code holds a lanthanide's 4f shell in the core, it uses pslibrary's PAW files with an added f projector. That projector was set by agreement with VASP, so a repeat in VASP isn't wholly independent. "}, "run_times": ["melt and quench of 2 cells with the learned potential PET-MAD, 64 runs (167 atoms): 2,096 to 4,806 s each on 4 vCPUs (AMD EPYC, Intel Xeon).", "r²SCAN relaxation in our DFT code, 128 runs (167 atoms): 538 to 2,374 s each on 16 vCPUs (AMD EPYC, Intel Xeon).", "HSE06 single point in our DFT code, 4 runs (167 atoms): 766 to 1,958 s each on 16 vCPUs (AMD EPYC, Intel Xeon)."]}